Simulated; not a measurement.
{"formula": "SrAuGa", "space_group": "P6_3/mmc", "property": "plasma frequency and Fermi velocity", "method": {"name": "r²SCAN", "program": "The DFT code and BoltzTraP2 26.3.1", "known_error": "In our tests on 28 metals, its plasma frequencies missed the measured ones by 13% in the median and were mostly too high, most of all in the magnets Fe and FeSn, at 1.7 and 2.6 times the measured."}, "notes": ["BoltzTraP2 interpolated the bands from 4800 irreducible k-points. The sums over the Fermi surface are at 300 K, without spin–orbit coupling. The plasma frequency is Drude's, unscreened. All electrons are taken to have one mean free path λ, which isn't calculated. Correlations that make electrons heavier are left out."], "structure": {"cell": {"a": 4.523, "c": 8.554}, "sites": [["Sr", "2a", 0, 0, 0], ["Au", "2c", "1/3", "2/3", 0.25], ["Ga", "2d", "1/3", "2/3", 0.75]], "relaxed_in": "r²SCAN", "starting_structure": "a calculated one from the Alexandria database"}, "values": {"plasma_frequency_eV": 5.52, "rms_fermi_velocity_1e5_m_per_s": 7.2, "resistivity_times_mean_free_path_1e-16_ohm_m2": 12.5, "lowest_plasma_frequency_eV": 5.02, "highest_plasma_frequency_eV": 5.75, "resistivity_times_mean_free_path_along_best_axis_1e-16_ohm_m2": 12.0, "resistivity_times_mean_free_path_along_worst_axis_1e-16_ohm_m2": 13.6}, "ground_state": {"method": "r²SCAN", "program": "dft", "energy_above_hull_meV_per_atom": 27, "magnetic_order": "none"}, "notes_on_the_results": {"notes": ["The plasma frequency is 5.75 eV in the ab plane and 5.02 along c, with a root mean square of 5.52. On their own k-mesh, these sums have 0.57 states per eV and atom at the Fermi level.", "The resistivity times λ is 12.0 × 10⁻¹⁶ Ω m² in the ab plane and 13.6 along c, with a harmonic mean of 12.5.", "The remaining notes are on the crystal's structure and ground state.", "The crystal lies 27 meV per atom above another structure of this formula, one from OQMD in space group Imm2."]}, "run_times": {"this_property": ["r²SCAN single point with band energies, 2 runs (6 atoms, 405 k-points): 8 s (bands at 56 k-points) and 10 s (bands at 135 k-points) on 4 vCPUs (Intel Xeon).", "r²SCAN single point with band energies, 11 runs (6 atoms, 405 k-points): from 7 s (bands at 320 k-points) to 23 s (bands at 1,848 k-points) on 16 vCPUs (Intel Xeon), summing to 2.5 min.", "BoltzTraP2, band interpolation and Boltzmann transport, 5 runs (6 atoms, 5 bands): from 12 s (56 irreducible k-points) to 33 s (1,848 irreducible k-points) on 4 vCPUs (AMD EPYC), summing to 87 s.", "BoltzTraP2, band interpolation and Boltzmann transport (6 atoms, 5 bands, 4,800 irreducible k-points): 2.5 min on 32 vCPUs (AMD EPYC).", "Together these used 2.1 vCPU-hours."]}}